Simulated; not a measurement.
{"formula": "InGa7N8", "space_group": "Cm", "property": "vacancy", "of": {"defect": "N vacancy", "site": ["N", "4b", 0.0246, 0.2636, 0.1807], "charge": 0}, "method": {"name": "r²SCAN supercell, relaxed in a fixed cell", "program": "dft", "known_error": "In 25 pure metals the vacancy's energy was 0.3 eV from the measured one on average and up to 1.1 eV off, and five vacancies other than O's in compounds with a gap were 0.2 to 1.1 eV too low; no alloy or metallic compound was checked, and of magnetic compounds only two oxides, whose O vacancies were 0.3 and 0.9 eV too high."}, "notes": ["It is in a supercell of 64 atoms that repeats every 10.0 Å.", "In the compound the chemical potential of N is at most its element's, and wherever it is lower, the vacancy costs less by as much.", "This functional tends to spread electrons that may really be localised, with a distortion and a deep level, and no starting structure was made to localise one.", "Only the neutral defect was calculated, though in a crystal with a gap a charged one may cost less.", "An element's sites are numbered in the order in which the structure lists them.", "The remaining notes are on the crystal's structure and ground state.", "The gap in r²SCAN is typically 20 to 30% too narrow, by our tests."], "values": {"formation_energy_with_its_atom_put_in_its_element_eV": 2.63, "the_same_with_no_atom_moved_eV": 2.92, "element_as": "N₂ molecules", "change_of_net_moment_muB": null}, "structure": {"cell": {"a": 10.509, "b": 6.455, "c": 7.669, "beta": 133.15}, "sites": [["In", "2a", 0, 0, 0], ["Ga", "2a", 0.0865, 0, 0.6668], ["Ga", "2a", 0.501, 0, 0.0054], ["Ga", "2a", 0.578, 0, 0.6665], ["Ga", "4b", 0.2498, 0.2524, 0.5026], ["Ga", "4b", 0.3363, 0.2496, 0.1729], ["N", "2a", 0.2018, 0, 0.0009], ["N", "2a", 0.2747, 0, 0.6686], ["N", "2a", 0.69, 0, 0.0039], ["N", "2a", 0.7544, 0, 0.6489], ["N", "4b", 0.0246, 0.2636, 0.1807], ["N", "4b", 0.4376, 0.2522, 0.5038]], "relaxed_in": "r²SCAN", "starting_structure": "an ordered model of a disordered alloy, made by putting other elements into a structure from the Materials Project or the Crystallography Open Database and relaxing it with the learned potential PET-OMat"}, "ground_state": {"method": "r²SCAN", "program": "dft", "energy_above_hull_meV_per_atom": 30, "magnetic_order": "none"}, "notes_on_the_results": {"notes": ["Of the sites that DFT relaxed, the cheapest is N5. In the unrelaxed cell, electrons or holes crowd the bands, for which our own rough estimate has taken 0.70 eV off. Without such corrections, relaxing gains 0.53 eV.", "Relaxing moves the nearest atoms: 3 Ga by 0.06 Å outwards on average; 1 In by 0.41 Å inwards.", "It has no moment in this cell, where both spins share an odd number of electrons equally, though a lone vacancy would have at least one unpaired. A state with 1.0 μB lies 0.07 eV lower in this cell. It was set aside, since it lies higher once each has its estimated correction for band filling. That estimate is rough for such a vacancy, so its moment is unsure. The crystal's gap in r²SCAN is 1.87 eV, and the vacancy leaves 1.0 electrons in the conduction band or near it. Electrons or holes crowd the band of so small a cell, and an estimate of that, 0.56 eV, has been taken off the energy. Even so, the vacancy's energy can lie 0.5 eV from a lone one's.", "A learned potential (PET-OMat) gave DFT its first guesses, and found no other low minimum by pushing the atoms around this vacancy. From the undistorted crystal, DFT reached the same energy. Also relaxed: N4, 0.02 eV higher (its largest move is In's 0.40 Å and its highest filled level lies about 2.5 eV above the valence band); N1, 0.13 eV higher (its largest move is In's 0.39 Å and its highest filled level lies about 2.5 eV above the valence band). Further sites were relaxed only with that potential, which puts N2, N6 and N3 higher, though it can misrank them."]}, "run_times": {"this_property": ["The learned potential PET-OMat, relaxations of a supercell with a vacancy (63 atoms, 6 defect positions): 32 s on 16 vCPUs (Intel Xeon).", "r²SCAN relaxation in a fixed cell, 13 runs (2×2×2 k-mesh): from 22 s (63 atoms, 5 steps) to 1.9 min (63 atoms, spin-polarised, 10 steps) on 16 vCPUs (AMD EPYC), summing to 9.5 min.", "r²SCAN single point, 15 runs (63 atoms): from 16 s (2×2×2 k-mesh) to 44 s (3×3×3 k-mesh) on 16 vCPUs (AMD EPYC), summing to 6.4 min.", "r²SCAN single point, 4 runs: from 9 s (16 atoms, 32 k-points) to 35 s (63 atoms, 2×2×2 k-mesh) on 4 vCPUs (AMD EPYC), summing to 1.7 min.", "Together these used 4.5 vCPU-hours.", "Its runs, timed or not, include those on the perfect crystal, but not any shared ones behind its element's energy."]}}